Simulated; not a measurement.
{"fragment": "NH3", "formula": "H3N", "covered_by": "(CH3)3CN*, 5 in the cell, or 3.0 a nm²", "face": "Mo(321)", "about": "Part of a network of reactions for the thermal atomic layer deposition of Mo on itself. The slab was cut from the crystal at rev-vdW-DF2's lattice (a = 3.149 Å), and is 8.2 Å thick, with its lowest 45% of atoms held. It has narrow (110) terraces, between close-packed steps. In rev-vdW-DF2's tests of this slab with Cl, CO and an adatom, a finer k-mesh than the energies' moved an energy of adsorption by up to 0.02 eV (0.9%), a wider cell (where the site was the same) by 0.010 eV (0.5%), and more held layers by 0.007 eV (0.4%), where the percentages are of those energies' mean size.", "method": "Plane-wave PAW DFT in our DFT code. rev-vdW-DF2 made the structures and vibrations, from starts that learned potentials proposed, and r²SCAN+rVV10, optB88-vdW and RPBE are single points on those structures. optB88-vdW is close kin to rev-vdW-DF2, so their agreement shows little. RPBE has no dispersion, so it binds large fragments too weakly, to the slab and to each other. A star marks what is adsorbed. Energies are electronic, with no zero-point energy unless they say so. PET-MAD ran with D3 dispersion. The slab is Mo99, with its lowest 45 atoms held, in a cell of 1.67 nm² by 27.5 Å, with a dipole correction. Its k-mesh is 2×2 shifted for structures and 2×2 shifted for energies, which are extrapolated from a Gaussian smearing of 0.2 eV. Each energy had a search for lower electronic states. rev-vdW-DF2's also tested for a magnet, and the other methods have spin only where it found one. In a bond or a structure the slab's atoms are marked (s) and the layer's (l), and z is from the slab's highest atom under the layer alone. Atoms count as bonded within 1.22 times the sum of their covalent radii plus 0.1 Å, and hollows of different stacking aren't told apart. Wavenumbers are with the slab held still, so by the reduced mass the stretch of a bond to one of its atoms is too low, by up to about half where that atom is much the lighter. The layer is held still too, so the stretch of a heavy atom's bond to one of its light atoms can be several times too low. The layer's copies are spectators, and whatever the equation names is added to them. Every structure has that same count, which stay whole on the slab but are arranged anew, and its energy is taken against the layer alone, as its own search arranged it, which needn't be the lowest way. What is added can squeeze the spectators into the rest of a small cell, which can cost more than on a wide face at this coverage. Only a metal atom that is added, bare or in a complex, may bond to spectators, and not if one of its ligands is their like. Any other bond to one counts as another species, and so as another step. Whether such a layer would form, or last at a process's temperature, isn't tested here.", "the_layer_alone_in_rev-vdW-DF2": {"copies_by_their_bonds": {"N to 3 Mo": 4, "N to 2 Mo": 1}}, "known_errors": ["Against 9 binding energies of H, O and small molecules on Ru, Rh and Ir, derived from measurements, the mean absolute error was 0.33 eV (29% of the mean size) in rev-vdW-DF2, 0.49 (43%) in r²SCAN+rVV10, 0.33 (29%) in optB88-vdW and 0.29 (25%) in RPBE. In rev-vdW-DF2, all of them were too strong. RPBE's error is mostly that of NH₃ and two alkanes, which it binds too weakly or not at all. In rev-vdW-DF2, 7 differences between them of over 0.2 eV (0.61 on average) were 25% off, and 100% had the right sign. So rev-vdW-DF2 missed our pass mark (0.2 eV and 25%, with differences under 50% off and 85% right in sign). Trends between faces are barely tested. No measured case had a halogen, a precursor or a large ligand, or was on Mo or a compound.", "That check is of clean faces. Among spectators only two values were checked, water's binding among O on Ru and CO's barrier to burning among O on Rh (with 0.44 of a layer, against the measured 0.5), and the mean absolute error was 0.18 eV (20% of the mean size) in rev-vdW-DF2, 0.33 (37%) in r²SCAN+rVV10, 0.18 (21%) in optB88-vdW and 0.27 (30%) in RPBE. These are too few for a pass.", "A lower arrangement may exist. A fragment that is no step's reactant has seldom had such a start.", "Of 161 random states and tops on covered faces, a search twice as long from another seed found one lower by over 0.1 eV for 29 (18%), by 1.12 eV at most, and only a higher one for 25. It found one for 1 of the 2 that had none.", "In 14 random cases with no spin in the narrower cells, VASP's r²SCAN+rVV10 gave the saddles' heights over their two ends within 0.008 eV of this program's on average (1.0% of their mean size), and 0.04 eV at worst."], "search": "The learned potential PET-MAD relaxed 65 starts, and then 32 changes to the lowest. Another learned potential relaxed the lowest again. DFT relaxed 4 of the proposed structures.", "reaction": "NH3(g) → NH3*", "its_energy_eV": {"covered": {"rev-vdW-DF2": -1.0, "r²SCAN+rVV10": -1.09, "optB88-vdW": -1.03, "RPBE": -0.3, "range": "0.79 eV, 92% of their mean size (0.09 eV without RPBE)", "signs": "agree"}, "clean": {"rev-vdW-DF2": -1.19, "r²SCAN+rVV10": -1.3, "optB88-vdW": -1.19, "RPBE": -0.76}}, "rise_from_the_clean_face_eV": {"rev-vdW-DF2": 0.19, "r²SCAN+rVV10": 0.2, "optB88-vdW": 0.16, "RPBE": 0.46, "range": "0.30 eV, 119% of their mean size (0.04 eV without RPBE)", "signs": "agree"}, "in_rev-vdW-DF2": {"bonded": "N to 1 Mo", "bonded_on_the_clean_face": "N to 1 Mo", "bonds_to_the_slab_Å": {"N1–Mo(s)": [2.32]}, "own_bonds_Å": {"N1–H2": 1.03, "N1–H3": 1.02, "N1–H4": 1.03}, "bader_charge_e": 0.03, "bader_charges_e": {"N1": -1.09, "H2": 0.38, "H3": 0.37, "H4": 0.37}, "work_function_eV": {"the_layer_alone": 3.49, "with_it": 3.27}, "wavenumbers_cm-1": "139 159 172 305 550 568 1152 1562 1571 3217 3364 3422", "to_the_nearest_spectators_Å": ["H3–H(l) 1.98", "H4–H(l) 2.00", "H4–H(l) 2.17"], "structure_Å": "N1 0.00 0.00 1.80; H2 -0.72 0.56 1.32; H3 -0.47 -0.59 2.49; H4 0.62 0.65 2.29; Mo(s) 1.02 -1.04 -0.01; H(l) -0.75 -2.26 3.52; H(l) 2.21 1.68 1.64; H(l) 2.24 -0.24 3.43"}, "notes": ["Some of the clean face's values are from a cell of another width."], "run_times": ["a search for a fragment's layers with the learned potential PET-MAD (225 atoms): 6,111 s on 16 vCPUs (AMD EPYC).", "anneals by molecular dynamics, and relaxations with a learned potential, and not DFT (169 atoms): 160 s on one shared H100.", "relaxations with a learned potential, and not DFT, 2 runs (169 to 173 atoms): 1 to 2 s each on one shared H100.", "rev-vdW-DF2 relaxation of a slab in our DFT code, 9 runs (169 to 173 atoms): 235 to 1,274 s each on 16 vCPUs (AMD EPYC, Intel Xeon).", "rev-vdW-DF2 single point on a slab in our DFT code, with a search for lower electronic states, 5 runs (169 to 173 atoms): 89 to 1,796 s each on 16 vCPUs (AMD EPYC, Intel Xeon).", "a search for a fragment's poses with the learned potential PET-MAD (103 atoms): 135 s on 16 vCPUs (Intel Xeon).", "a search for a fragment's poses among spectators with the learned potential PET-MAD (173 atoms): 848 s on 16 vCPUs (Intel Xeon).", "r²SCAN+rVV10 single point on a slab in our DFT code, with a search for lower electronic states, 3 runs (169 to 173 atoms): 444 to 522 s each on 16 vCPUs (AMD EPYC, Intel Xeon).", "optB88-vdW single point on a slab in our DFT code, with a search for lower electronic states, 3 runs (169 to 173 atoms): 83 to 103 s each on 16 vCPUs (AMD EPYC).", "RPBE single point on a slab in our DFT code, with a search for lower electronic states, 3 runs (169 to 173 atoms): 70 to 290 s each on 16 vCPUs (AMD EPYC, Intel Xeon).", "rev-vdW-DF2 force constants of an adsorbate by finite differences in our DFT code (173 atoms): 1,277 s on 16 vCPUs (Intel Xeon)."]}